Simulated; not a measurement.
{"formula": "MoH2Br6", "space_group": "P-1", "property": "refractive index and optical absorption", "method": {"name": "r²SCAN+U+rVV10 by independent particles, moved to HSE06's gap, without excitons, local fields, phonons or spin–orbit coupling", "program": "dft", "known_error": "We have no test on magnets, and in our tests on 54 other crystals with direct gaps over 1.2 eV, it missed the refractive index measured below the gap by 3% on average."}, "notes": ["The onsets share the error of HSE06's gap. In our one test on a magnet of a 4d or 5d metal HSE06's gap was about 2 eV wider than the measured one, and in 44 magnetic insulators of 3d metals it missed by 0.7 eV on average.", "Coordinates of k are in the reciprocal axes of the conventional cell.", "The remaining notes are on the crystal's structure and ground state.", "r²SCAN+U+rVV10 can choose the wrong magnetic order, or give one to a crystal that really has none."], "caution": "Some of these results are doubtful; see the notes after them.", "structure": {"cell": {"a": 7.685, "b": 7.488, "c": 9.684, "alpha": 90.09, "beta": 78.64, "gamma": 59.34}, "sites": [["Mo", "1a", 0, 0, 0], ["Mo", "1d", 0.5, 0, 0], ["H", "2i", 0.0603, 0.7723, 0.4795], ["H", "2i", 0.2877, 0.0972, 0.6253], ["Br", "2i", 0.1413, 0.663, 0.1178], ["Br", "2i", 0.1318, 0.1517, 0.1729], ["Br", "2i", 0.2419, 0.2654, 0.5398], ["Br", "2i", 0.2658, 0.7352, 0.4676], ["Br", "2i", 0.3678, 0.8507, 0.8243], ["Br", "2i", 0.3637, 0.3372, 0.8826]], "relaxed_in": "r²SCAN+U+rVV10 (U = 2.7 eV on Mo)", "starting_structure": "a calculated one from the Alexandria database"}, "values": {"refractive_index_at_long_wavelengths": 2.16, "electronic_permittivity": 4.68, "refractive_index_at_589_nm": 2.09, "refractive_index_at_589_nm_by_polarisation": {"at 36° from c": 2.15, "at 38° from b": 2.06, "at 23° from a": 2.09}, "birefringence_at_long_wavelengths": 0.345, "birefringence_at_589_nm": 0.09, "abbe_number": null, "onset_of_direct_absorption_at_1_per_μm_eV": 1.18, "onset_above_band_gap_eV": 0.61, "onset_of_direct_absorption_at_10_per_μm_eV": 1.99, "direct_absorption_at_589_nm_per_μm": 13, "efficiency_of_an_ideal_solar_cell_0.5_μm_thick_by_direct_absorption_percent": 11.2}, "ground_state": {"method": "r²SCAN+U+rVV10", "program": "dft", "energy_above_hull_meV_per_atom": 66, "magnetic_order": "ferromagnetic", "kind_of_order_is_decided_in_this_method": false}, "notes_on_the_results": {"notes": ["Every transition is moved up by 0.39 eV, which makes the least direct gap 0.57 eV, as in HSE06. That is also its band gap.", "The transition across r²SCAN+U+rVV10's least direct gap, at the zone-boundary point k = (0, 0, 0.5), is forbidden or nearly so: its Kane energy 2|p|²/m is under 0.01 eV. No transition at that point up to 3.0 eV higher has a mean Kane energy of 1 eV.", "Direct absorption that is under 1 per μm, but can still matter in a thick piece, begins at the least direct gap of 0.57 eV.", "Some polarisation reaches 1 per μm at 1.16 eV, and at 1.84 eV all of them do, a spread of 0.67 eV. The first polarisation lies at 42° from b and the last at 4° from a, 77° apart.", "Up to 8 eV, the mean ε₂, smoothed by 0.1 eV, has peaks of 2.4 at 2.1 eV, 3.8 at 5.3 eV and 3.1 at 7.5 eV.", "Light of 589 nm lies above the direct gap, so the index there is the real part of a complex one, which we haven't tested and which can change fast with the wavelength. The mean index doesn't rise from 656 nm to 486, where it is 2.41 and 2.06, so it has no Abbe number.", "Sunlight (AM1.5G) offers 63.6 mA/cm² above the band gap of 0.57 eV, of which a film 500 nm thick on a mirror, with no reflection at its front, absorbs 41.1. With only the radiative loss of a perfect absorber with that gap, a film's efficiency would be 11.2%. That is as uncertain as the absorption near the edge.", "The shift exceeds the gap that it corrects, so the strength of the absorption near the edge is uncertain. Where that absorption is strong, the index is uncertain too, even at long wavelengths. In a magnet one shift for all transitions is crude, and those within an ion's own shell, which colour many such crystals, are missing. Local fields would lower the index and the absorption most for light polarised perpendicular to its chains.", "The remaining notes are on the crystal's structure and ground state.", "The crystal's relaxation moved far from the starting structure.", "The magnetic order is undecided, since the lowest states are too close to rank with confidence.", "A U works against bonds between atoms of Mo or W, and favours moments in their place. In this crystal, atoms of Mo or W have moments, and their polyhedra share edges or faces. Not all such neighbours really bond. But if these do, their moments, their couplings and the gap may be false, and a form with shorter bonds may be more stable.", "The gap in r²SCAN+U+rVV10 may be too narrow, but a U on Mo or W can also open a gap in a crystal that is really a metal."]}, "run_times": {"this_property": ["HSE06 single point with band energies, 3 runs (18 atoms, 18 k-points, spin-polarised): from 28 s (bands at 7 k-points) to 1.7 min (bands at 8 k-points) on 16 vCPUs, summing to 3.3 min.", "PBEsol+U single point, 6 runs (18 atoms, 8 k-points, spin-polarised): 12 to 17 s each on 4 vCPUs (Intel Xeon), summing to 90 s.", "PBEsol+U search for the lowest filling of the orbitals (18 atoms, 8 k-points, spin-polarised, light settings): 13 s on 4 vCPUs (Intel Xeon).", "r²SCAN+U+rVV10 single point with independent-particle optics (18 atoms, 256 k-points, 155 bands, k·p interpolation between the k-points, spin-polarised): 81 s on 16 vCPUs (AMD EPYC).", "r²SCAN+U+rVV10 single point with independent-particle optics (18 atoms, 256 k-points, 1 k-point for the optics, 33 empty bands, spin-polarised): 5.3 min on 16 vCPUs (Intel Xeon).", "Together these used 2.8 vCPU-hours."]}}